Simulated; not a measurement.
{"formula": "BaGdCuSe3", "space_group": "Cmcm", "property": "magnetic ordering temperature, exchange couplings and magnons", "method": {"name": "r²SCAN+rVV10 fit to collinear orders' energies, with a classical Monte Carlo", "program": "The DFT code and UppASD 6.0.2", "known_error": "Our tests had too few crystals with such spins to give its error."}, "notes": ["The couplings are from the energies of collinear orders, with the relaxed crystal held. 12 runs were made, in cells of up to 24 atoms. The k-meshes have 20 to 48 points.", "The Curie–Weiss temperature is much rougher than an ordering temperature, and can have the wrong sign where couplings compete.", "A coupling's neighbours are the number of such pairs that an atom of its first site has, on average.", "The model lacks the coupling between spins two steps apart along a row of neighbours that repeats every 4.17 Å. Where other fits of ours had such a coupling, it made 23 of 149 otherwise stable orders unstable, so a spiral isn't ruled out for the crystal.", "With the same couplings, quantum spins S would have mean-field and Curie–Weiss temperatures (S + 1)/S times as large as these classical ones.", "The model leaves out the spins' dipolar energy, which matters where they order at a few kelvin.", "The remaining notes are on the crystal's structure and ground state.", "The gap in r²SCAN+rVV10 is typically 20 to 30% too narrow, by our tests.", "r²SCAN+rVV10 can choose the wrong magnetic order, or give one to a crystal that really has none."], "caution": "Some of these results are doubtful; see the notes after them.", "structure": {"cell": {"a": 4.17, "b": 13.912, "c": 10.673}, "sites": [["Ba", "4c", 0, 0.2541, 0.25], ["Gd", "4a", 0, 0, 0], ["Cu", "4c", 0, 0.5328, 0.25], ["Se", "4c", 0, 0.9319, 0.25], ["Se", "8f", 0, 0.3641, 0.5638]], "relaxed_in": "r²SCAN+rVV10", "starting_structure": "a measured one from the Crystallography Open Database"}, "values": {"neel_temperature_K": 1.2, "mean_field_temperature_K": 3.3, "curie_weiss_temperature_K": -4.6, "model_keeps_the_order": true, "magnon_bandwidth_meV": 0.24, "fastest_magnon_speed_km_per_s": 0.15, "mean_spins_with_what_they_induce_μB": {"Gd": 7.0}, "chief_couplings": [{"pair": "Gd–Gd", "distance_Å": 4.17, "neighbours": 2, "spins": "opposed", "J_meV": -0.22}, {"pair": "Gd–Gd", "distance_Å": 5.34, "neighbours": 2, "spins": "opposed", "J_meV": -0.29}, {"pair": "Gd–Gd", "distance_Å": 6.77, "neighbours": 4, "spins": "parallel", "J_meV": -0.04}]}, "ground_state": {"method": "r²SCAN+rVV10", "program": "dft", "energy_above_hull_meV_per_atom": 0, "magnetic_order": "antiferromagnetic"}, "notes_on_the_results": {"notes": ["They are fitted to E = −Σ J e·e over pairs of unit vectors, so a positive J favours parallel spins. There are 4 couplings, out to 7.3 Å, which take in those of longer bonds. Of the couplings, 1 is too small to tell from none, and taken as none. The fit misses the energies by 0.01 meV per spin, where those energies span 1.0 meV per spin.", "All of one atom's couplings add up to: Gd +0.85 meV. In such a sum each counts as positive where it favours this order. In the model, parallel spins lie 1.0 meV per spin above this order, with the structure held.", "In the model this order is stable against every small turn, so no spiral, canting or other order lies lower.", "In one direction its order has next to no stiffness, since its layers or chains are hardly coupled or since couplings cancel, and a lone layer or chain of such spins never quite orders. So the Monte Carlo's figure is only an estimate: the temperature at which the order spreads across the finite sample that was simulated, or across one of its layers. Whether and where the real crystal orders would depend on its anisotropy and on quantum fluctuations, which are left out.", "The magnons are from linear spin-wave theory without anisotropy. The long waves' speed in the slowest direction couldn't be settled."]}, "run_times": {"this_property": ["r²SCAN+rVV10 single point, 11 runs (spin-polarised): from 12 s (12 atoms, 48 k-points) to 36 s (24 atoms, 20 k-points) on 16 vCPUs (AMD EPYC), summing to 4.1 min.", "r²SCAN+rVV10 single point (12 atoms, 48 k-points, spin-polarised): 24 s on 4 vCPUs (AMD EPYC).", "UppASD, classical Heisenberg Monte Carlo temperature scan with the model's ground state and spin waves (4 spins and 16 couplings per cell, supercells of some thousands of spins): 37 s on 16 vCPUs (AMD EPYC).", "Together these used 78 vCPU-minutes."]}}